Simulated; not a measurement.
{"formula": "RbGdO2", "space_group": "R-3m", "property": "Bader charges", "method": {"name": "r²SCAN, with Bader's analysis of the density", "program": "our DFT code", "known_error": "In our tests on over 100 crystals, our DFT code's and VASP's mean charges of an element differed by 0.01 e in the median, and by about 0.3 e at most, in perchlorates, where our DFT code's match a calculation with all the electrons."}, "notes": ["A Bader charge is not an oxidation state: in a salt it's usually smaller, and in an alloy it also counts how the atoms share the space.", "Our own script averages the atoms' charges, and gives any maximum of the density on a bond between two like atoms of a non-metal or metalloid to those atoms.", "The remaining notes are on the crystal's structure and ground state.", "The gap in r²SCAN is typically 20 to 30% too narrow, by our tests.", "r²SCAN can choose the wrong magnetic order, or give one to a crystal that really has none."], "structure": {"cell": {"a": 3.542, "c": 19.568}, "sites": [["Rb", "3a", 0, 0, 0], ["Gd", "3b", 0, 0, 0.5], ["O", "6c", 0, 0, 0.2261]], "relaxed_in": "r²SCAN", "starting_structure": "a measured one from the Crystallography Open Database"}, "values": {"mean_charges_e": {"Rb": 0.8, "Gd": 2.08, "O": -1.44}, "mean_basin_volumes_Å3": {"Rb": 23.5, "Gd": 15.1, "O": 16.1}}, "ground_state": {"method": "r²SCAN", "program": "our DFT code", "energy_above_hull_meV_per_atom": 0, "magnetic_order": "antiferromagnetic"}, "run_times": {"this_property": ["Our DFT code, r²SCAN single point with Bader charges (8 atoms, 392 k-points, spin-polarised): 26 s on 16 vCPUs (AMD EPYC)."]}}